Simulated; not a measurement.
{"material": "amorphous SiO₂/largely crystalline HfO₂ with an oxide layer of 50% Sr and 50% V", "family": "dipole layers between amorphous silica and largely crystalline hafnia", "design": {"dopant": "V", "codopant": "Sr", "share": 50}, "added_cations_1e14_per_cm2": {"Sr": 3.63, "V": 3.63}, "method": "Learned potentials made this structure. NEP89 quenched the two films, and PET-MAD relaxed them, and then, with every mass set to 25 u, melted the middle of the stack at 5000 K, held it at 3200 K for 4.5 ps, cooled it to 1400 K in 9 ps and then to 100 K, and relaxed it. r²SCAN at 500 eV (PAW, Γ point, dipole correction) then relaxed it for up to 12 steps, towards 0.12 eV/Å. Atoms tagged 0 stayed where the potentials put them, and those tagged 2 moved as one body. The undoped stacks' and crystalline oxides' values were calculated beforehand in the DFT code, with the same PAW files. A threshold shift is the vacuum step of a blank, which is the same stack with a layer of HfO₂, less this stack's.", "check_against_measurements": "This method missed its check: for six elements, differences between mean shifts were 0.32 V off, where 0.25 was allowed and predicting no change gives 0.44. That supports a large change's direction, and not its size. The other quantities are unchecked. Measured with Sr alone, in other stacks: the most negative of five caps of unknown dose (Kirsch et al., Applied Physics Letters, 2008), whose shifts were 0.25 to 0.6 V in size (Sivasubramani et al., VLSI Symposium 2007). No measured shift was compared for V.", "limits": "There is no silicon channel, gate metal or fixed charge, and the layer was put at the interface by hand. The potentials have no explicit long-range electrostatics. PET-MAD's energies favour large dipoles more than r²SCAN's do, so it probably exaggerates differences between layers. The slab's free faces can set its gap. The melt's height is fixed by an assumed volume for each oxide, which the added thickness mostly repeats.", "note": "This is one small glass. Its step scatters from glass to glass by 0.6 to 1.2 V, depending on the layer, so only the mean of many is a prediction. A state's shares are as the DFT code divides it among the atoms, and another division would give other shares.", "zero_of_the_shifts": "The blank only adds HfO₂ to HfO₂, which should shift nothing, yet its vacuum step lies 0.26 ± 0.05 V from that of the stack with no layer, for an unknown cause. So the zero of these shifts is unsure by about that much, and those from the blank were mostly more negative than the measured ones.", "threshold_shift_of_all_cells_V": {"mean": -0.648, "standard_error": 0.08, "cells": 126, "mean_from_the_stack_with_no_layer": -0.387}, "left_out_of_the_mean_because": "the gap was under 0.2 eV", "r2SCAN": {"vacuum_step_hafnia_less_silica_eV": -1.939, "slab_gap_eV": 0.086, "highest_filled_state_shares": {"O": 0.92, "Si": 0.08, "Hf": 0.0, "V": 0.0, "Sr": 0.0}, "lowest_empty_state_shares": {"O": 0.2, "Si": 0.01, "Hf": 0.0, "V": 0.79, "Sr": 0.0}, "threshold_shift_V": 0.044, "largest_force_left_eV_per_angstrom": 1.261, "dopants": {"Sr": {"effective_coordination_number": 5.33, "oxygen_bond_angstrom": 2.566, "share_of_its_oxygens_on_Si": 0.58, "share_of_its_oxygens_on_Hf": 0.46}, "V": {"effective_coordination_number": 3.81, "oxygen_bond_angstrom": 1.735, "share_of_its_oxygens_on_Si": 0.4, "share_of_its_oxygens_on_Hf": 0.33}}, "Si_O_Si_bridges": 42, "oxygens_on_one_Si": 12, "O_O_bonds": 0}, "structure_from_the_learned_potentials": {"cell_angstrom": [10.5, 10.5, 30.0], "elements": "O O O O Si Si O Si Si Si Si O O Si O O O O Si O O O Si O O O Si Si O Si Si Si Si O O O O Si O O O Si O Si O O O O Si O O O O O O Si Si O Si O O O O O Si O O O O Si O O Hf O O O O O O O O O O O O O O Hf O Hf O Hf O O Hf O O O O O Hf Hf O Hf O O O O O Hf O Hf Hf Hf O Hf O Hf O Hf O O O O O O Hf Hf Hf O Hf O O O Hf Hf Hf O O O O Hf Hf O O O V O O Sr Sr O O O V O V O O O V O Sr O Sr O", "tags": "1110011010111111010010010010010001010111011110111000001101001110101001011121111211222112221122121211212122222221122212121212111222121121211211121111111111111111111111", "positions_angstrom": [[0.191, 5.124, 7.269], [9.33, 7.378, 11.588], [9.952, 3.407, 14.431], [1.158, 9.436, 7.559], [10.282, 9.322, 8.365], [1.962, 6.898, 15.12], [0.484, 10.14, 12.624], [3.871, 9.848, 6.873], [8.564, 3.852, 13.69], [7.702, 5.45, 6.824], [3.631, 0.286, 9.747], [4.167, 7.03, 11.355], [10.264, 4.372, 9.802], [8.082, 6.404, 12.154], [3.238, 8.997, 13.07], [8.049, 2.517, 12.93], [6.388, 6.367, 6.625], [7.205, 0.051, 14.785], [8.786, 3.986, 9.218], [4.925, 8.612, 6.703], [0.536, 6.684, 9.61], [4.45, 1.598, 9.194], [5.206, 7.167, 7.386], [7.271, 0.77, 11.221], [5.641, 7.363, 8.951], [8.546, 9.056, 5.785], [2.98, 7.55, 12.357], [4.771, 2.083, 7.681], [7.656, 3.997, 6.09], [0.685, 5.326, 8.7], [1.164, 9.407, 5.947], [3.706, 4.853, 8.281], [9.131, 0.048, 6.188], [4.781, 5.064, 9.562], [3.899, 6.18, 7.346], [8.022, 3.243, 10.456], [9.299, 10.493, 7.818], [8.372, 1.982, 11.414], [3.793, 3.386, 16.677], [2.45, 8.438, 15.516], [9.624, 7.906, 7.904], [6.001, 9.489, 14.473], [1.491, 7.63, 11.689], [5.802, 0.228, 11.731], [4.776, 10.06, 10.666], [0.422, 7.996, 5.539], [2.204, 0.617, 10.574], [6.766, 6.284, 11.16], [5.345, 6.434, 10.277], [3.931, 3.467, 7.449], [6.352, 2.299, 7.549], [4.395, 0.877, 6.638], [0.125, 0.099, 5.481], [2.744, 9.601, 5.688], [6.051, 9.563, 12.839], [0.949, 0.845, 11.721], [9.46, 7.758, 6.269], [7.739, 6.993, 13.606], [7.792, 2.586, 6.895], [8.871, 6.288, 6.049], [8.885, 4.964, 12.461], [4.862, 1.464, 12.281], [2.165, 0.413, 14.894], [8.246, 1.367, 5.906], [3.082, 9.64, 14.572], [8.867, 2.793, 8.107], [10.012, 1.64, 11.244], [2.251, 5.004, 8.98], [7.91, 5.144, 8.43], [0.189, 7.761, 10.705], [3.472, 9.816, 8.461], [10.484, 9.212, 9.985], [2.111, 2.695, 18.843], [3.217, 2.583, 20.826], [1.514, 9.535, 24.516], [8.571, 7.74, 18.902], [0.505, 6.276, 20.294], [4.58, 10.059, 15.022], [6.144, 4.25, 18.869], [6.757, 6.037, 24.518], [3.259, 9.55, 20.837], [7.66, 2.053, 16.911], [1.829, 7.785, 22.699], [9.572, 9.54, 24.466], [9.568, 6.044, 24.473], [7.84, 9.748, 17.137], [5.785, 2.472, 20.634], [5.609, 0.787, 24.087], [4.359, 4.294, 22.506], [8.201, 6.04, 22.997], [0.358, 9.536, 19.862], [4.527, 7.891, 20.35], [4.359, 0.787, 22.501], [7.085, 4.289, 22.703], [7.14, 6.088, 19.115], [7.084, 0.788, 22.702], [3.2, 6.02, 20.892], [4.315, 6.047, 24.464], [8.46, 5.964, 20.806], [2.629, 5.876, 16.213], [5.613, 4.289, 24.09], [4.509, 0.764, 20.35], [7.083, 7.789, 22.705], [4.743, 4.222, 20.436], [1.832, 0.787, 22.699], [9.611, 0.789, 22.512], [9.571, 2.538, 24.468], [6.758, 9.539, 24.519], [1.83, 4.291, 22.693], [2.947, 9.536, 22.983], [4.316, 9.54, 24.456], [9.886, 0.737, 20.446], [2.19, 5.944, 19.201], [0.366, 0.787, 24.094], [9.61, 4.291, 22.514], [5.609, 7.788, 24.091], [1.914, 3.729, 14.913], [0.367, 4.288, 24.094], [3.098, 7.648, 18.791], [0.364, 7.786, 24.097], [0.811, 4.473, 18.604], [1.513, 6.034, 24.517], [6.043, 0.756, 18.85], [1.514, 2.541, 24.51], [8.45, 9.519, 20.899], [3.208, 1.011, 18.778], [7.213, 2.468, 19.126], [2.95, 6.038, 22.985], [8.199, 9.539, 22.995], [4.316, 2.539, 24.455], [9.863, 4.326, 20.238], [6.758, 2.538, 24.514], [6.011, 7.843, 18.821], [1.724, 2.024, 12.705], [8.201, 2.538, 22.993], [9.783, 7.879, 20.426], [2.948, 2.54, 22.981], [4.18, 3.372, 14.001], [8.6, 0.803, 19.022], [9.612, 7.786, 22.513], [8.521, 2.66, 20.802], [0.877, 1.917, 15.195], [7.186, 9.535, 19.184], [4.358, 7.787, 22.503], [7.32, 6.215, 16.771], [6.16, 8.034, 15.14], [8.129, 0.598, 16.218], [5.165, 5.525, 15.225], [1.151, 2.066, 17.098], [9.575, 8.841, 14.007], [0.915, 4.47, 12.088], [7.665, 4.633, 14.758], [9.768, 0.595, 15.547], [8.621, 4.363, 18.714], [3.566, 2.594, 12.644], [3.335, 3.766, 11.565], [6.663, 6.251, 15.219], [2.665, 6.513, 13.63], [5.739, 9.543, 20.64], [5.702, 6.076, 20.574], [3.453, 4.345, 15.476], [0.364, 6.86, 15.088], [2.046, 9.653, 18.038], [3.366, 4.332, 18.937], [9.679, 4.932, 16.544], [0.528, 2.38, 20.094]]}, "structure_after_r2SCAN": {"cell_angstrom": [10.5, 10.5, 30.0], "elements": "O O O O Si Si O Si Si Si Si O O Si O O O O Si O O O Si O O O Si Si O Si Si Si Si O O O O Si O O O Si O Si O O O O Si O O O O O O Si Si O Si O O O O O Si O O O O Si O O Hf O O O O O O O O O O O O O O Hf O Hf O Hf O O Hf O O O O O Hf Hf O Hf O O O O O Hf O Hf Hf Hf O Hf O Hf O Hf O O O O O O Hf Hf Hf O Hf O O O Hf Hf Hf O O O O Hf Hf O O O V O O Sr Sr O O O V O V O O O V O Sr O Sr O", "tags": "1110011010111111010010010010010001010111011110111000001101001110101001011121111211222112221122121211212122222221122212121212111222121121211211121111111111111111111111", "positions_angstrom": [[0.332, 5.23, 7.128], [9.427, 7.449, 11.452], [10.413, 3.637, 14.044], [1.158, 9.436, 7.559], [10.282, 9.322, 8.365], [2.249, 6.886, 14.94], [0.606, 10.116, 12.566], [3.871, 9.848, 6.873], [8.891, 3.968, 13.503], [7.702, 5.45, 6.824], [3.655, 0.288, 9.734], [4.286, 7.032, 11.253], [10.283, 4.421, 9.667], [8.235, 6.431, 11.97], [3.412, 9.037, 12.917], [8.313, 2.568, 12.926], [6.388, 6.367, 6.625], [7.333, 0.332, 14.548], [8.786, 3.986, 9.218], [4.925, 8.612, 6.703], [0.627, 6.718, 9.539], [4.45, 1.598, 9.194], [5.206, 7.167, 7.386], [7.284, 0.864, 11.229], [5.641, 7.363, 8.951], [8.546, 9.056, 5.785], [3.126, 7.593, 12.224], [4.771, 2.083, 7.681], [7.656, 3.997, 6.09], [0.711, 5.382, 8.586], [1.164, 9.407, 5.947], [3.706, 4.853, 8.281], [9.131, 0.048, 6.188], [4.819, 5.033, 9.534], [3.899, 6.18, 7.346], [8.07, 3.262, 10.472], [9.299, 10.493, 7.818], [8.466, 1.99, 11.401], [4.376, 3.42, 16.327], [2.751, 8.402, 15.362], [9.624, 7.906, 7.904], [6.274, 9.596, 14.368], [1.626, 7.658, 11.597], [5.834, 0.274, 11.731], [4.816, 10.109, 10.664], [0.422, 7.996, 5.539], [2.224, 0.595, 10.499], [6.873, 6.262, 11.067], [5.432, 6.392, 10.225], [3.931, 3.467, 7.449], [6.352, 2.299, 7.549], [4.395, 0.877, 6.638], [0.125, 0.099, 5.481], [2.744, 9.601, 5.688], [6.189, 9.552, 12.746], [1.025, 0.832, 11.652], [9.46, 7.758, 6.269], [7.949, 7.033, 13.432], [7.792, 2.586, 6.895], [8.871, 6.288, 6.049], [9.07, 5.025, 12.225], [4.876, 1.429, 12.432], [2.429, 0.387, 14.808], [8.246, 1.367, 5.906], [3.336, 9.628, 14.431], [8.867, 2.793, 8.107], [10.067, 1.583, 11.147], [2.251, 5.004, 8.98], [7.91, 5.144, 8.43], [0.31, 7.798, 10.635], [3.472, 9.816, 8.461], [10.552, 9.251, 9.96], [2.665, 3.017, 18.366], [3.787, 2.927, 20.336], [2.103, 9.883, 24.033], [9.128, 8.092, 18.46], [1.099, 6.668, 19.756], [4.816, 10.012, 14.957], [6.697, 4.603, 18.415], [7.346, 6.384, 24.036], [3.819, 9.883, 20.325], [8.092, 2.412, 16.48], [2.418, 8.132, 22.216], [10.161, 9.888, 23.983], [10.157, 6.392, 23.99], [8.322, 10.03, 16.702], [6.349, 2.814, 20.173], [6.198, 1.135, 23.604], [4.948, 4.642, 22.023], [8.79, 6.388, 22.514], [0.912, 9.89, 19.368], [5.097, 8.21, 19.871], [4.948, 1.135, 22.018], [7.674, 4.637, 22.22], [7.725, 6.422, 18.727], [7.673, 1.136, 22.22], [3.773, 6.346, 20.383], [4.904, 6.395, 23.981], [9.075, 6.311, 20.354], [2.911, 5.78, 15.945], [6.202, 4.636, 23.608], [5.066, 1.1, 19.864], [7.672, 8.136, 22.222], [5.296, 4.565, 19.953], [2.421, 1.135, 22.216], [10.2, 1.136, 22.03], [10.16, 2.886, 23.985], [7.347, 9.886, 24.036], [2.418, 4.639, 22.21], [3.536, 9.884, 22.5], [4.905, 9.887, 23.973], [10.427, 1.079, 19.957], [2.77, 6.263, 18.673], [0.955, 1.134, 23.611], [10.199, 4.639, 22.031], [6.198, 8.136, 23.608], [2.702, 3.593, 14.289], [0.956, 4.635, 23.612], [3.722, 7.942, 18.284], [0.953, 8.133, 23.614], [1.355, 4.762, 18.234], [2.102, 6.381, 24.034], [6.582, 1.082, 18.388], [2.103, 2.888, 24.027], [9.027, 9.882, 20.422], [3.749, 1.34, 18.293], [7.763, 2.812, 18.687], [3.538, 6.386, 22.503], [8.788, 9.886, 22.512], [4.905, 2.887, 23.972], [10.455, 4.636, 19.829], [7.347, 2.886, 24.032], [6.585, 8.162, 18.381], [1.774, 2.023, 12.599], [8.79, 2.886, 22.51], [10.376, 8.234, 19.951], [3.537, 2.888, 22.498], [4.988, 3.693, 13.757], [9.148, 1.152, 18.516], [10.2, 8.133, 22.03], [9.105, 2.96, 20.354], [1.236, 2.022, 14.736], [7.74, 9.863, 18.75], [4.947, 8.135, 22.02], [7.984, 6.45, 16.491], [6.654, 8.2, 15.062], [8.466, 0.921, 15.808], [5.571, 5.704, 15.234], [1.587, 2.511, 16.581], [9.787, 8.84, 14.019], [1.172, 4.465, 11.734], [8.028, 4.746, 14.605], [10.056, 0.876, 15.073], [9.169, 4.623, 18.352], [3.789, 2.776, 12.825], [3.581, 3.735, 11.582], [7.118, 6.4, 15.063], [2.912, 6.524, 13.458], [6.301, 9.879, 20.186], [6.285, 6.41, 20.153], [4.137, 4.451, 15.168], [0.653, 6.899, 14.945], [2.63, 9.936, 17.636], [3.932, 4.641, 18.436], [10.278, 4.877, 16.26], [1.102, 2.683, 19.639]]}, "run_times": ["melt and quench of 2 cells with the learned potential PET-MAD, 64 runs (166 atoms): 2,007 to 5,670 s each on 4 vCPUs (AMD EPYC, Intel Xeon).", "r²SCAN relaxation, 128 runs (166 atoms): 115 to 1,144 s each on 16 vCPUs (AMD EPYC, Intel Xeon).", "HSE06 single point, 4 runs (166 atoms): 723 to 1,045 s each on 16 vCPUs (AMD EPYC, Intel Xeon)."]}